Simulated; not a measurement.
{"formula": "Fe9Rh3B4", "space_group": "Pm", "property": "relaxed structure and formation energy", "method": {"name": "r²SCAN", "program": "dft", "known_error": "On magnetic metals in our tests, it missed measured formation enthalpies by 0.08 eV per atom and volumes by 2% on average. Its competing phases and elements may have used any of our builds. Put on one zero, their energies agreed within 0.13 meV per atom in nine of ten, but about one magnetic run in fifty ended in another state."}, "notes": ["A learned potential took the relaxation's first steps, and DFT finished it. No distortion of lower symmetry was looked for, except any that an order of spins or orbitals brings, so the crystal may be unstable against one.", "The hull is built from a list of measured and predicted phases of these elements, in the same method. Most of those were relaxed by a learned potential and then loosely by DFT, which in a few left the potential's cell as it was.", "In our tests the cohesive energies of 22 transition metals missed by 0.4 eV per atom on average, and a compound carries its elements' errors in proportion.", "The states at the Fermi level are averaged over about 0.1 eV.", "A label such as Fe1 counts that element's sites, in the structure's order.", "The formation energy is relative to ferromagnetic bcc Fe, fcc Rh and α-rhombohedral B.", "Our list of phases has no other structure of this formula, so none was compared.", "The relaxed crystal is itself among the listed phases, one from the Materials Project.", "r²SCAN puts the magnetic metals Cr, Fe and Co too low in energy beside many of their compounds, so one that has been made can seem unstable, most of all where that element is among its competing phases. In our tests, the formation energies of CoSb, Co₂P, Zr₂Co, HfCo₂, FeGe, FeSi and Cr₃Si lay about 0.1 to 0.2 eV per atom above measured ones, but those of Pt's alloys with Cr or Fe (CrPt₃, FePt, FePt₃ and Fe₃Pt) lay about as far below.", "r²SCAN can give a metal moments that are too large, or that the real one lacks, and can choose the wrong order."], "structure": {"cell": {"a": 4.45, "b": 6.923, "c": 5.457, "beta": 89.56}, "sites": [["Fe", "1a", 0, 0, 0], ["Fe", "2c", 0.0333, 0.3038, 0.7001], ["Fe", "2c", 0.2443, 0.3052, 0.1954], ["Fe", "2c", 0.5365, 0.187, 0.8499], ["Fe", "2c", 0.7474, 0.1922, 0.341], ["Rh", "1a", 0.2604, 0, 0.4958], ["Rh", "1b", 0.5107, 0.5, 0.5468], ["Rh", "1b", 0.7627, 0.5, 0.0484], ["B", "1a", 0.4601, 0, 0.1436], ["B", "1a", 0.8048, 0, 0.637], ["B", "1b", 0.3135, 0.5, 0.901], ["B", "1b", 0.966, 0.5, 0.4041]], "relaxed_in": "r²SCAN", "before_relaxation": {"source": "a calculated one from the Materials Project", "space_group": "Pm", "cell": {"a": 4.496, "b": 6.878, "c": 5.459, "beta": 90.23}, "sites": [["Fe", "1a", 0, 0, 0], ["Fe", "2c", 0.0186, 0.3066, 0.7046], ["Fe", "2c", 0.2335, 0.3078, 0.1994], ["Fe", "2c", 0.5224, 0.1856, 0.8529], ["Fe", "2c", 0.7367, 0.1879, 0.3459], ["Rh", "1a", 0.2422, 0, 0.4992], ["Rh", "1b", 0.5062, 0.5, 0.5532], ["Rh", "1b", 0.746, 0.5, 0.0527], ["B", "1a", 0.4489, 0, 0.1487], ["B", "1a", 0.7965, 0, 0.6463], ["B", "1b", 0.2968, 0.5, 0.904], ["B", "1b", 0.9565, 0.5, 0.4078]]}}, "values": {"formation_energy_eV_per_atom": -0.197, "energy_above_hull_meV_per_atom": 62, "cohesive_energy_eV_per_atom": 5.39, "band_gap_eV": 0.0, "states_at_fermi_level_per_eV_per_atom": 0.5, "unenhanced_sommerfeld_coefficient_mJ_per_K2_per_mol_of_atoms": 1.17, "density_g_per_cm3": 8.44, "volume_Å3_per_atom": 10.51, "magnetic_order": "ferromagnetic", "kind_of_order_is_decided_in_this_method": true, "net_moment_μB_per_formula_unit": 24.21, "dimensions_of_bonding": 3, "is_polar": true, "nearest_neighbours_Å": {"Fe–B": 2.09, "Rh–B": 2.11}, "neighbours": {"Fe1": "3 B (1 at 2.17, 1 at 2.20 and 1 at 2.52 Å, the nearest two 135° apart), 10 Fe at 2.54 to 2.83 Å and 2 Rh at 2.95 and 2.98 Å", "Fe2, Fe3 and Fe5": "3 B at 2.11 to 2.37 Å, 7 Fe at 2.42 to 2.93 Å and 4 Rh at 2.58 to 2.83 Å", "Fe4": "3 B (1 at 2.09, 1 at 2.10 and 1 at 2.40 Å, the nearest two 98° apart), 8 Fe at 2.42 to 2.93 Å and 3 Rh (1 at 2.63, 1 at 2.64 and 1 at 2.73 Å)", "Rh1": "3 B (1 at 2.11, 1 at 2.16 and 1 at 2.55 Å, the nearest two 135° apart) and 12 Fe at 2.58 to 2.98 Å", "Rh2 and Rh3": "3 B (2 at 2.12 to 2.16 and 1 at 2.55 to 2.57 Å, the nearest two 135 to 137° apart), 10 Fe at 2.62 to 2.83 Å and 2 Rh at 2.93 to 2.97 Å", "B1": "8 Fe at 2.09 to 2.52 Å and 1 Rh at 2.11 Å", "B2": "7 Fe at 2.10 to 2.36 Å and 2 Rh at 2.16 and 2.55 Å", "B3 and B4": "3 Rh (2 at 2.12 to 2.16 and 1 at 2.55 to 2.57 Å) and 6 Fe at 2.12 to 2.40 Å"}, "lowest_mixture_of_other_formulas": [{"formula": "Fe2B", "space_group": "I4/mcm", "share_of_atoms": 0.545, "formation_energy_eV_per_atom": -0.243, "structure_is_from": "the Materials Project"}, {"formula": "Fe5Rh3", "space_group": "Cmmm", "share_of_atoms": 0.318, "formation_energy_eV_per_atom": -0.212, "structure_is_from": "Alexandria"}, {"formula": "RhB", "space_group": "P6_3/mmc", "share_of_atoms": 0.136, "formation_energy_eV_per_atom": -0.435, "structure_is_from": "the Materials Project"}], "energy_above_that_mixture_meV_per_atom": 62}, "run_times": {"relaxation_and_ground_state": ["The learned potential PET-OMat, first guess at the structure, which DFT may not use (16 atoms): 11 s on 4 vCPUs (AMD EPYC).", "r²SCAN single point, 42 runs: from 22 s (16 atoms, 240 k-points, light settings) to 4.2 min (32 atoms, 144 k-points, spin-polarised, light settings) on 4 vCPUs, summing to 70 min.", "r²SCAN single point, 5 runs (spin-polarised): from 13 s (16 atoms, 240 k-points, light settings) to 58 s (32 atoms, 270 k-points) on 16 vCPUs, summing to 2.3 min.", "r²SCAN single point, 3 runs (spin-polarised): from 4 s (16 atoms, 240 k-points, light settings) to 5 s (16 atoms, 540 k-points) on one H100 GPU, summing to 13 s.", "r²SCAN relaxation (16 atoms, 224 k-points, spin-polarised, 6 steps): 6 s on one H100 GPU.", "r²SCAN relaxation (32 atoms, 112 k-points, spin-polarised, 6 steps): 1.9 min on 16 vCPUs (Intel Xeon 6975P-C).", "r²SCAN relaxation (16 atoms, 224 k-points, spin-polarised, 7 steps): 4.0 min on 4 vCPUs (Intel Xeon 6975P-C).", "r²SCAN single point with band energies, 2 runs (16 atoms, 540 k-points, bands at 193 k-points, spin-polarised): 6 s each on one H100 GPU.", "Together these used 6.1 vCPU-hours and 30 s of an H100."]}}